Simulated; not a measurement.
{"formula": "Th3As4", "space_group": "I-43d", "property": "vacancy", "of": {"defect": "As vacancy", "charge": 0}, "method": {"name": "r²SCAN+rVV10 supercell, relaxed in a fixed cell", "program": "dft", "known_error": "In 25 pure metals the vacancy's energy was 0.3 eV from the measured one on average and up to 1.1 eV off, and five vacancies other than O's in compounds with a gap were 0.2 to 1.1 eV too low; no alloy or metallic compound was checked, and of magnetic compounds only two oxides, whose O vacancies were 0.3 and 0.9 eV too high."}, "notes": ["It is in a supercell of 70 atoms that repeats every 12.5 Å.", "In the compound the chemical potential of As is at most its element's, and wherever it is lower, the vacancy costs less by as much.", "This functional tends to spread electrons that may really be localised, with a distortion and a deep level, and no starting structure was made to localise a single one.", "Only the neutral defect was calculated, though in a crystal with a gap a charged one may cost less.", "The values leave out spin–orbit coupling.", "The remaining notes are on the crystal's structure and ground state.", "With spin–orbit coupling a gap in r²SCAN+rVV10 is usually too narrow, so it needn't be nearer the real one than the gap without."], "caution": "Some of these results are doubtful; see the notes after them.", "values": {"formation_energy_with_its_atom_put_in_its_element_eV": 3.19, "the_same_with_no_atom_moved_eV": 3.46, "element_as": "grey As (space group R-3m)", "change_of_net_moment_muB": null}, "structure": {"cell": {"a": 8.872}, "sites": [["Th", "12a", 0.375, 0, 0.25], ["As", "16c", 0.0782, 0.0782, 0.0782]], "relaxed_in": "r²SCAN+rVV10", "starting_structure": "a calculated one from the Materials Project"}, "ground_state": {"method": "r²SCAN+rVV10", "program": "dft", "energy_above_hull_meV_per_atom": 0, "magnetic_order": "none"}, "notes_on_the_results": {"notes": ["Relaxing moves the nearest atoms: 6 Th by 0.06 Å outwards on average; 3 As by 0.15 Å inwards.", "It has no moment in this cell, where both spins share an odd number of electrons equally, though a lone vacancy would have at least one unpaired. The crystal's gap in r²SCAN+rVV10 is 0.51 eV, and the vacancy leaves 3.0 electrons in the conduction band or near it. Electrons or holes crowd the band of so small a cell, and an estimate of that, 0.25 eV, has been taken off the energy. Even so, the vacancy's energy can lie 0.5 eV from a lone one's.", "A learned potential (PET-OMat) gave DFT its first guess, and found no other low minimum by pushing the atoms around this vacancy.", "The remaining notes are on the crystal's structure and ground state.", "At its size, the gap in r²SCAN+rVV10 is typically 20 to 40% too narrow, by our tests, and can be under half the real one."]}, "run_times": {"this_property": ["The learned potential PET-OMat, relaxations of a supercell with a vacancy (69 atoms, 1 defect position): 29 s on 16 vCPUs (Intel Xeon).", "r²SCAN+rVV10 relaxation in a fixed cell, 2 runs (2×2×2 k-mesh): 93 s (69 atoms, 5 steps) and 1.9 min (70 atoms, 4 steps) on 16 vCPUs (Intel Xeon).", "r²SCAN+rVV10 single point, 4 runs (69 atoms): from 63 s (2×2×2 k-mesh) to 7.6 min (2×2×2 k-mesh, spin-polarised) on 16 vCPUs (Intel Xeon), summing to 16 min.", "r²SCAN+rVV10 single point (14 atoms, 40 k-points): 37 s on 4 vCPUs (Intel Xeon).", "Together these used 5.3 vCPU-hours.", "Its runs, timed or not, include those on the perfect crystal, but not any shared ones behind its element's energy."]}}